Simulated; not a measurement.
{"formula": "CrTi3(PO4)6", "space_group": "R3", "property": "electric field gradients and quadrupole couplings", "method": {"name": "r²SCAN", "program": "dft", "known_error": "In our tests on 74 crystals, 83 quadrupole couplings of various elements lay typically 10% from the measured ones, and within 25% four times in five, though small ones can be far off."}, "notes": ["The gradients are for atoms at rest. Vzz is the tensor's principal value of largest size. A coupling is the size of eQVzz/h, for the isotope's tabulated quadrupole moment Q (Stone, IAEA, INDC(NDS)-0833, 2021). A site's number counts its element's sites in the structure's order."], "values": {"sites": {"Cr": {"Vzz_1e21_V_per_m2": 0.37, "asymmetry": 0.0, "isotope": "53Cr", "quadrupole_coupling_size_MHz": 1.33, "highest_NQR_line_MHz": 0.667}, "Ti1": {"Vzz_1e21_V_per_m2": 0.75, "asymmetry": 0.0, "Vzz_axis": "along c", "isotope": "49Ti", "quadrupole_coupling_size_MHz": 4.45, "highest_NQR_line_MHz": 0.954}, "Ti2": {"Vzz_1e21_V_per_m2": 0.68, "asymmetry": 0.0, "Vzz_axis": "along c", "isotope": "49Ti", "quadrupole_coupling_size_MHz": 4.08, "highest_NQR_line_MHz": 0.875}, "Ti3": {"Vzz_1e21_V_per_m2": 1.32, "asymmetry": 0.0, "Vzz_axis": "along c", "isotope": "49Ti", "quadrupole_coupling_size_MHz": 7.89, "highest_NQR_line_MHz": 1.69}, "P1": {"Vzz_1e21_V_per_m2": 2.29, "asymmetry": 0.37}, "P2": {"Vzz_1e21_V_per_m2": 3.45, "asymmetry": 0.14}, "O1": {"Vzz_1e21_V_per_m2": 9.05, "asymmetry": 0.13, "isotope": "17O", "quadrupole_coupling_size_MHz": 5.6, "highest_NQR_line_MHz": 1.68}, "O2": {"Vzz_1e21_V_per_m2": 10.8, "asymmetry": 0.11, "isotope": "17O", "quadrupole_coupling_size_MHz": 6.68, "highest_NQR_line_MHz": 2.0}, "O3": {"Vzz_1e21_V_per_m2": 9.19, "asymmetry": 0.17, "isotope": "17O", "quadrupole_coupling_size_MHz": 5.69, "highest_NQR_line_MHz": 1.7}, "O4": {"Vzz_1e21_V_per_m2": 9.26, "asymmetry": 0.31, "isotope": "17O", "quadrupole_coupling_size_MHz": 5.73, "highest_NQR_line_MHz": 1.69}, "O5": {"Vzz_1e21_V_per_m2": 8.93, "asymmetry": 0.22, "isotope": "17O", "quadrupole_coupling_size_MHz": 5.53, "highest_NQR_line_MHz": 1.64}, "O6": {"Vzz_1e21_V_per_m2": 9.3, "asymmetry": 0.11, "isotope": "17O", "quadrupole_coupling_size_MHz": 5.75, "highest_NQR_line_MHz": 1.72}, "O7": {"Vzz_1e21_V_per_m2": 9.23, "asymmetry": 0.21, "isotope": "17O", "quadrupole_coupling_size_MHz": 5.71, "highest_NQR_line_MHz": 1.7}, "O8": {"Vzz_1e21_V_per_m2": 9.46, "asymmetry": 0.1, "isotope": "17O", "quadrupole_coupling_size_MHz": 5.85, "highest_NQR_line_MHz": 1.75}}}, "structure": {"cell": {"a": 8.424, "c": 21.618}, "sites": [["Cr", "3a", 0, 0, -0.0013], ["Ti", "3a", 0, 0, 0.2172], ["Ti", "3a", 0, 0, 0.4985], ["Ti", "3a", 0, 0, 0.7212], ["P", "9b", 0.0016, 0.2806, 0.1087], ["P", "9b", 0.0096, 0.7247, 0.6086], ["O", "9b", 0.0458, 0.8344, 0.2654], ["O", "9b", 0.0094, 0.183, 0.0486], ["O", "9b", -0.0039, 0.1869, 0.7684], ["O", "9b", 0.0659, 0.8527, 0.5533], ["O", "9b", 0.1465, 0.6664, 0.3346], ["O", "9b", 0.1816, 0.463, 0.8301], ["O", "9b", 0.1905, 0.4507, 0.1168], ["O", "9b", 0.1651, 0.6752, 0.6178]], "relaxed_in": "r²SCAN", "starting_structure": "a calculated one from the Materials Project"}, "ground_state": {"method": "r²SCAN", "program": "dft", "energy_above_hull_meV_per_atom": 63, "magnetic_order": "none"}, "notes_on_the_results": {"notes": ["The remaining notes are on the crystal's structure and ground state.", "At its size, the gap in r²SCAN is typically 20 to 40% too narrow, by our tests, and can be under half the real one."]}, "run_times": {"this_property": ["r²SCAN single point with electric field gradients (34 atoms, 98 k-points): 28 s on 16 vCPUs (Intel Xeon)."]}}